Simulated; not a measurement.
{"formula": "La2Ni7Al12", "space_group": "P-6", "property": "orbital make-up of the electronic states", "method": {"name": "r²SCAN, with Löwdin's projections of the states", "program": "our DFT code", "known_error": "In our tests on 61 crystals, our DFT code and VASP agreed within 0.05 eV on a centre and 1 point on a share nine times in ten, but another choice of orbitals often changes a share by 10 to 60% of itself, and typically moves a centre by 0.1 eV, or by 0.3 for an early metal's d and 0.7 for a metal's p."}, "notes": ["Our DFT code projects the states on free atoms' orbitals, made orthogonal by Löwdin's method, and our own script averages over energy, so counts and shares are approximate.", "A shell's centre is the mean energy of the middle 80% of its filled states, over all its element's atoms, and its marks are the means around their 10% and 90% points. Its count includes its share of the bonds, so a formally empty shell has one too.", "Energies are from the Fermi level, and states are counted down to −12 eV, or −17 for La 5d and Al 3p. A shell may have gaps between its marks, so its centre is a mean and needn't be a level. Weight in a distant band can pull a mark far out, and the centre too.", "Densities of states are of both spins, and are converged to about 5%, except beside narrow peaks and in dips. Those at the Fermi level are averaged over about 0.1 eV, so beside a steep edge they take in its tail.", "The rest of the states lies in shells that aren't named, such as most elements' outer s, or in no orbital, as between the atoms. Most metals' empty p shells aren't projected on, so their neighbours' counts and shares take in part of that weight.", "The d shell of La is wide enough to take in part of the neighbours' states, so its weight in the filled states and at the Fermi level can be too high.", "The f shell of La is empty in the free atom, so its count is mixed in from other states, and its weight in the filled states and at the Fermi level depends much on the projection."], "values": {"filled_shells": {"La 5d": {"electrons_per_atom": 2.4, "centre_eV": -2.52, "lower_mark_eV": -6.1, "upper_mark_eV": -0.4}, "La 4f": {"electrons_per_atom": 0.2, "centre_eV": -1.76, "lower_mark_eV": -4.2, "upper_mark_eV": -0.3}, "Ni 3d": {"electrons_per_atom": 8.9, "centre_eV": -2.21, "lower_mark_eV": -3.4, "upper_mark_eV": -1.2}, "Al 3p": {"electrons_per_atom": 2.3, "centre_eV": -3.7, "lower_mark_eV": -8.0, "upper_mark_eV": -0.7}}, "states_at_the_fermi_level_per_eV_per_atom": 0.31, "mean_states_per_eV_per_atom_in_ranges_from_the_fermi_level": {"−1.5 to 0 eV": 0.55, "−0.3 to 0 eV": 0.4, "0 to 0.3 eV": 0.3, "0 to 1.5 eV": 0.31}, "shares_at_the_fermi_level_percent": {"Al 3p": 38, "Ni 3d": 33, "La 5d": 16, "La 4f": 1, "the rest": 11}, "states_at_the_fermi_level_per_eV_per_atom_of_its_element": {"La 5d": 0.52, "La 4f": 0.041, "Ni 3d": 0.31, "Al 3p": 0.21}}, "structure": {"cell": {"a": 9.568, "c": 4.065}, "sites": [["La", "1a", 0, 0, 0], ["La", "1d", "1/3", "2/3", 0.5], ["Ni", "1e", "2/3", "1/3", 0], ["Ni", "3j", 0.0136, 0.452, 0], ["Ni", "3k", 0.2538, 0.2459, 0.5], ["Al", "3j", 0.145, 0.7592, 0], ["Al", "3j", 0.383, 0.2102, 0], ["Al", "3k", 0.0171, 0.2792, 0.5], ["Al", "3k", 0.5493, 0.4181, 0.5]], "relaxed_in": "r²SCAN", "starting_structure": "a calculated one from the Alexandria database"}, "ground_state": {"method": "r²SCAN", "program": "our DFT code", "energy_above_hull_meV_per_atom": 70, "magnetic_order": "none"}, "notes_on_the_results": {"notes": ["Within 1.5 eV of the Fermi level the density of states, per eV and atom and averaged over about 0.1 eV, is highest (1.01) at the lower end of that range. Within 1.5 eV of the Fermi level it is lowest (0.20) at +1.00 eV."]}, "run_times": {"this_property": ["Our DFT code, r²SCAN single point with density of states (21 atoms, 225 k-points, 1,024-point k-mesh for the density of states): 64 s on 16 vCPUs (AMD EPYC)."]}}